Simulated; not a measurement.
{"series": "Core levels of the products of the adsorption of HF on AlN(0001)", "what_changes": "how the surface is ended", "about": "These values are gathered from the members' own records, and the series may have further members that aren't given here. A pair of members is compared in the methods that have both. The methods disagree on it if two put it in opposite orders, each by more than any stated margin, and it's otherwise too close to tell if one is within that margin. Signs are counted likewise. A percentage is null where the mean size is within the margin. Agreement between methods doesn't show that they're right.", "quantities": [{"quantity": "F 1s binding energy from the clean face's vacuum level, in eV", "methods_and_checks": ["Plane-wave PAW DFT in VASP 6.6.1, as the difference of total energies with and without a core hole, corrected on a surface for the hole's periodic images. Each functional takes the same structure, which r²SCAN+rVV10 in our DFT code relaxed, mostly from a learned potential's proposal. Each element's binding energies are tied to one measured line, so the functionals' agreement on their size shows little, and it's their changes between members that test them. The runs have a frozen core, and on our test molecules r²SCAN's 2p shifts of Al, Si, P and S were on average 6 to 7% larger than all-electron PySCF's, by up to 0.6 eV, and some metals' were off by as large a share or more. A small shift whose initial- and final-state parts nearly cancel can be off by a larger one. A member with unlike atoms of an element gives the sort that its note names. Unless the quantity names an element, that atom can be of another element from one member to the next, as the one that binds comes first. Outside metals each face has its own zero, its vacuum level, so a change of binding energy between faces includes that of their potentials, and spectra wouldn't show it as it stands. Members can differ in their site and coverage, and their own records have the known errors."], "members": [{"member": "AlN(0001), with NH₂ on three in four of the top Al atoms and NH₃ on the rest", "note": "1s of F, bonded to Al of the surface; its own record has a doubt; its sort is unchecked against measurements", "r²SCAN": 688.94, "HSE06": 688.8, "PBEsol": 688.91}, {"member": "AlN(0001), with OH on three in four of the top Al atoms and H₂O on the rest", "note": "1s of F (which has no bond to the surface); its own record has a doubt; its sort is unchecked against measurements", "r²SCAN": 689.23, "HSE06": 689.12, "PBEsol": 689.3}], "agreement": {"margin": 0.1, "all methods": {"on_each_member's_sign": {"agree": 2, "disagree": 0}, "on_each_pair's_order": {"agree": 1, "disagree": 0}}, "HSE06 against r²SCAN": {"on_each_member's_sign": {"agree": 2, "disagree": 0}, "on_each_pair's_order": {"agree": 1, "disagree": 0}, "mean_difference": -0.125, "mean_absolute_difference_as_percent_of_the_mean_size": 0.0, "mean_absolute_difference_in_changes_between_members_as_percent_of_their_mean_size": 10.3}, "PBEsol against r²SCAN": {"on_each_member's_sign": {"agree": 2, "disagree": 0}, "on_each_pair's_order": {"agree": 1, "disagree": 0}, "mean_difference": 0.02, "mean_absolute_difference_as_percent_of_the_mean_size": 0.0, "mean_absolute_difference_in_changes_between_members_as_percent_of_their_mean_size": 34.5}}}, {"quantity": "shift from free HF's F bonded to H, in eV", "methods_and_checks": ["Plane-wave PAW DFT in VASP 6.6.1, as the difference of total energies with and without a core hole, corrected on a surface for the hole's periodic images. Each functional takes the same structure, which r²SCAN+rVV10 in our DFT code relaxed, mostly from a learned potential's proposal. Each element's binding energies are tied to one measured line, so the functionals' agreement on their size shows little, and it's their changes between members that test them. The runs have a frozen core, and on our test molecules r²SCAN's 2p shifts of Al, Si, P and S were on average 6 to 7% larger than all-electron PySCF's, by up to 0.6 eV, and some metals' were off by as large a share or more. A small shift whose initial- and final-state parts nearly cancel can be off by a larger one. A member with unlike atoms of an element gives the sort that its note names. Unless the quantity names an element, that atom can be of another element from one member to the next, as the one that binds comes first. Outside metals each face has its own zero, its vacuum level, so a change of binding energy between faces includes that of their potentials, and spectra wouldn't show it as it stands. Members can differ in their site and coverage, and their own records have the known errors."], "members": [{"member": "AlN(0001), with NH₂ on three in four of the top Al atoms and NH₃ on the rest", "note": "1s of F, bonded to Al of the surface; counted from free HF's F bonded to H; its own record has a doubt; its sort is unchecked against measurements", "r²SCAN": -5.37, "HSE06": -5.51, "PBEsol": -5.4}, {"member": "AlN(0001), with OH on three in four of the top Al atoms and H₂O on the rest", "note": "1s of F (which has no bond to the surface); counted from free HF's F bonded to H; its own record has a doubt; its sort is unchecked against measurements", "r²SCAN": -5.08, "HSE06": -5.19, "PBEsol": -5.01}], "agreement": {"margin": 0.1, "all methods": {"on_each_member's_sign": {"agree": 2, "disagree": 0}, "on_each_pair's_order": {"agree": 1, "disagree": 0}}, "HSE06 against r²SCAN": {"on_each_member's_sign": {"agree": 2, "disagree": 0}, "on_each_pair's_order": {"agree": 1, "disagree": 0}, "mean_difference": -0.125, "mean_absolute_difference_as_percent_of_the_mean_size": 2.4, "mean_absolute_difference_in_changes_between_members_as_percent_of_their_mean_size": 10.3}, "PBEsol against r²SCAN": {"on_each_member's_sign": {"agree": 2, "disagree": 0}, "on_each_pair's_order": {"agree": 1, "disagree": 0}, "mean_difference": 0.02, "mean_absolute_difference_as_percent_of_the_mean_size": 1.0, "mean_absolute_difference_in_changes_between_members_as_percent_of_their_mean_size": 34.5}}}]}